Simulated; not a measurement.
{"formula": "K2Pt(CN)6", "space_group": "P-31m", "property": "dielectric response", "method": {"name": "r²SCAN perturbation theory, at 0 K", "program": "dft", "known_error": "In our tests against measurements, in r²SCAN, electronic permittivities under 5, in transition metals' compounds, were typically 10% off (4 crystals), and static ones under 20 were 4% off (85, mostly measured at room temperature)."}, "notes": ["The indices and the reflectance, at normal incidence, hold well below the gap and above the vibrations, and the polarisability is by Clausius and Mossotti's relation. A single permittivity is a mean over directions, and the single index and the reflectance follow from the mean electronic permittivity. The principal indices are listed lowest first, and the birefringence is their spread.", "Tensors have x along a and y in the plane of a and b, and a Born tensor is that of the atom at its site's listed position, with a row for each direction of the field.", "The listed frequencies are harmonic, at Γ and transverse, with each degenerate set given once. Stability away from Γ wasn't calculated.", "The values leave out spin–orbit coupling.", "The remaining notes are on the crystal's structure and ground state.", "The gap in r²SCAN is typically 20 to 30% too narrow, by our tests."], "structure": {"cell": {"a": 7.427, "c": 6.701}, "sites": [["K", "2c", "1/3", "2/3", 0], ["Pt", "1b", 0, 0, 0.5], ["C", "6k", 0.2204, 0, 0.3256], ["N", "6k", 0.3457, 0, 0.2233]], "relaxed_in": "r²SCAN", "starting_structure": "a measured one from the Crystallography Open Database"}, "values": {"static_permittivity": 3.31, "electronic_permittivity": 2.22, "ionic_permittivity": 1.1, "refractive_index": 1.49, "principal_refractive_indices": [1.483, 1.483, 1.499], "birefringence": 0.016, "reflectance_below_the_gap": 0.039, "electronic_polarisability_Å3_per_formula_unit": 22.0, "static_permittivity_tensor": [[3.27, 0, 0], [0, 3.27, 0], [0, 0, 3.41]], "electronic_permittivity_tensor": [[2.2, 0, 0], [0, 2.2, 0], [0, 0, 2.25]], "born_charges_e": [{"site": "K", "mean": 1.26, "tensor": [[1.25, 0, 0], [0, 1.25, 0], [0, 0, 1.27]]}, {"site": "Pt", "mean": 0.2, "tensor": [[0.19, 0, 0], [0, 0.19, 0], [0, 0, 0.21]]}, {"site": "C", "mean": 0.26, "tensor": [[0.24, 0, 0.02], [0, 0.26, 0], [0.01, 0, 0.27]]}, {"site": "N", "mean": -0.71, "tensor": [[-0.84, 0, 0.31], [0, -0.56, 0], [0.29, 0, -0.73]]}], "infrared_active_frequencies_cm-1": [95, 104, 118, 131, 176, 410, 412, 458, 498, 502, 2245, 2245], "permittivity_that_each_adds": [0.31, 0.01, 0.01, 0.34, 0.32, 0.05, 0.03, 0.0, 0.01, 0.01, 0.0, 0.0], "other_optical_frequencies_cm-1": [38, 54, 123, 124, 147, 159, 178, 316, 322, 436, 438, 462, 462, 477, 2256, 2279], "highest_polar_longitudinal_frequency_cm-1": 2247}, "measured": ["Measured on K2Pt(CN)6 (phase not stated): refractive index 1.505 (single crystal, middle principal value).", "Measured on K2Pt(CN)6 (phase not stated): refractive index 1.491 (single crystal, least principal value)."], "ground_state": {"method": "r²SCAN", "program": "dft", "energy_above_hull_meV_per_atom": 193, "magnetic_order": "none"}, "notes_on_the_results": {"notes": ["Of the 1.10 that the ions add to the mean permittivity, 0.34 comes from the vibration at 131 cm⁻¹ (kinetic energy 55% K and 40% N), 0.32 from that at 176 cm⁻¹ (65% N and 27% K) and 0.31 from that at 95 cm⁻¹ (52% K, 26% N and 17% Pt). The polar vibrations' mean frequency, weighted by what each adds and taken over inverse squares, is 128 cm⁻¹.", "The lowest optical vibration's kinetic energy is 58% K, 31% N and 12% C, and the highest one's 59% C and 41% N.", "The structure's symmetry forbids piezoelectricity."]}, "run_times": {"this_property": ["r²SCAN DFPT Γ-point phonons, permittivity and Born charges with their ground state (15 atoms, 36 k-points, further k-points of its own for the field's response): 38 s on 16 vCPUs (Intel Xeon)."]}}